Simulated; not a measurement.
{"formula": "Mg54Ag17", "space_group": "Immm", "property": "optical response and colour of a metal", "method": {"name": "r²SCAN", "program": "dft", "known_error": "In our tests on 21 metals, its reflectance near 633 nm missed the measured one by 4 percentage points in the median, but by 19 to 28 in copper, TiN and AuAl₂, and in an earlier test by 38 in VN."}, "notes": ["The spectrum is that of independent particles, without local fields or spin–orbit coupling. The free electrons' damping isn't calculated, but taken as 0.1 eV. The transitions between bands are smeared by 0.1 eV, and their lifetimes, which would smooth peaks and dips, are left out.", "A reflectance is a flat surface's at normal incidence, and the colour is that of its mirror reflection in daylight. They and ε are means over polarisations. The film is free-standing and has that mean ε, and the sunlight is AM1.5G. The sphere is far smaller than the wavelength, and a value for a range is a mean over photon energy.", "r²SCAN puts the filled d bands of Ag too high, so any transitions from them begin too low, in a true metal by some tenths of an eV.", "The lowest plasmon is taken as the first energy at which ε₁ rises through zero with an ε₂ under 2, or under 5 if that zero is sharp. The strongest peak of energy loss can lie far higher. Over 8 eV ε₁ often grazes zero, so the plasmon can be many eV wide, and another zero could have counted. Its energy hasn't been tested against measurement."], "structure": {"cell": {"a": 14.087, "b": 14.11, "c": 14.56}, "sites": [["Mg", "4e", 0.3857, 0, 0], ["Mg", "4g", 0, 0.3843, 0], ["Mg", "4i", 0, 0, 0.3546], ["Mg", "8l", 0, 0.1794, 0.1038], ["Mg", "8l", 0, 0.3173, 0.4018], ["Mg", "8m", 0.111, 0, 0.1691], ["Mg", "8m", 0.398, 0, 0.3362], ["Mg", "8n", 0.175, 0.1085, 0], ["Mg", "8n", 0.3727, 0.3932, 0], ["Mg", "16o", 0.1182, 0.1813, 0.2867], ["Mg", "16o", 0.1885, 0.3099, 0.1086], ["Mg", "16o", 0.1923, 0.3866, 0.3207], ["Ag", "2a", 0, 0, 0], ["Ag", "4f", 0.1898, 0.5, 0], ["Ag", "4j", 0.5, 0, 0.1698], ["Ag", "8l", 0, 0.333, 0.2107], ["Ag", "8m", 0.2015, 0, 0.3337], ["Ag", "8n", 0.3323, 0.2071, 0]], "relaxed_in": "r²SCAN", "starting_structure": "a measured one from the Crystallography Open Database"}, "values": {"unscreened_plasma_energy_of_free_electrons_eV": 3.36, "least_unscreened_plasma_energy_over_polarisations_eV": 3.19, "polarisation_of_plasmon_and_onset": "along b", "lowest_plasmon_eV": 9.79, "interband_onset_eV": null, "reflectance_percent": {"450 nm": 83, "550 nm": 82, "633 nm": 82, "650 nm": 82}, "permittivity_at_633_nm": {"ε1": -26, "ε2": 18}, "interband_ε2": {"0.5 eV": 126, "0.75 eV": 105, "1 eV": 87, "1.25 eV": 55, "1.5 eV": 33, "2 eV": 17, "3 eV": 4.7, "5 eV": 1.0}, "plasmonic_quality_−ε1/ε2_at_633_nm": 1.5, "colour_CIELAB": {"L*": 93, "a*": 0, "b*": -1, "C*": 1}, "sunlight_absorbed_by_an_opaque_piece_percent": 18, "daylight_through_a_10_nm_film_percent": 20, "width_of_hyperbolic_range_eV": 0.0, "absorption_of_a_small_sphere_in_water_um2_per_um3": {"400 to 700 nm": 8.2, "700 to 1350 nm": 1.9}, "mean_interband_ε2_from_800_to_2500_nm": 78}, "ground_state": {"method": "r²SCAN", "program": "dft", "energy_above_hull_meV_per_atom": 0, "magnetic_order": "none"}, "notes_on_the_results": {"notes": ["The free electrons' plasma energy is 3.36 eV (3.3 along a, 3.6 along b and 3.2 along c). The plasmon is given for light polarised along b, where the crystal conducts best. With the transitions between bands, the lowest plasmon lies at 9.79 eV, where that polarisation's ε₁ rises through zero and ε₂, with the free electrons' part, is 0.58.", "For light polarised along b, the ε₂ of the transitions between bands is already over 1 at 0.3 eV, the lowest energy that is looked at, so no onset is given. A clear window, in which it stays under 1 just above the plasmon, is looked for only where the plasmon lies under 5 eV.", "Between 0.5 and 5 eV, a small sphere of it in water absorbs with its most prominent peak at 4.96 eV, where its cross-section for each volume is 511 μm² per μm³ and ε is −3.5 + 1.0i. The sphere's plasmon needs ε₁ near −3.5 and a small ε₂."]}, "run_times": {"this_property": ["r²SCAN single point with independent-particle optics (71 atoms, 45 k-points, 844 bands, k·p interpolation between the k-points): 3.5 min on 16 vCPUs (AMD EPYC)."]}}